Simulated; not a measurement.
{"formula": "Mg2ZrIn3", "space_group": "Cmmm", "property": "orbital make-up of the electronic states", "method": {"name": "r²SCAN, with Löwdin's projections of the states", "program": "our DFT code", "known_error": "In our tests on 61 crystals, our DFT code and VASP agreed within 0.05 eV on a centre and 1 point on a share nine times in ten, but another choice of orbitals often changes a share by 10 to 60% of itself, and typically moves a centre by 0.1 eV, or by 0.3 for an early metal's d and 0.7 for a metal's p."}, "notes": ["Our DFT code projects the states on free atoms' orbitals, made orthogonal by Löwdin's method, and our own script averages over energy, so counts and shares are approximate.", "A shell's centre is the mean energy of the middle 80% of its filled states, over all its element's atoms, and its marks are the means around their 10% and 90% points. Its count includes its share of the bonds, so a formally empty shell has one too.", "Energies are from the Fermi level, and states are counted down to −17 eV. A shell may have gaps between its marks, so its centre is a mean and needn't be a level. Weight in a distant band can pull a mark far out, and the centre too.", "Densities of states are of both spins, and are converged to about 5%, except beside narrow peaks and in dips. Those at the Fermi level are averaged over about 0.1 eV, so beside a steep edge they take in its tail.", "The rest of the states lies in shells that aren't named, such as most elements' outer s, or in no orbital, as between the atoms. Most metals' empty p shells aren't projected on, so their neighbours' counts and shares take in part of that weight.", "These states are calculated without spin–orbit coupling, which would split In 5p."], "values": {"filled_shells": {"Zr 4d": {"electrons_per_atom": 3.4, "centre_eV": -1.7, "lower_mark_eV": -4.8, "upper_mark_eV": -0.3}, "In 5s": {"electrons_per_atom": 1.2, "centre_eV": -5.93, "lower_mark_eV": -8.6, "upper_mark_eV": -2.4}, "In 5p": {"electrons_per_atom": 2.6, "centre_eV": -3.02, "lower_mark_eV": -6.8, "upper_mark_eV": -0.8}}, "states_at_the_fermi_level_per_eV_per_atom": 0.31, "mean_states_per_eV_per_atom_in_ranges_from_the_fermi_level": {"−1.5 to 0 eV": 0.46, "−0.3 to 0 eV": 0.34, "0 to 0.3 eV": 0.29, "0 to 1.5 eV": 0.47}, "shares_at_the_fermi_level_percent": {"Zr 4d": 47, "In 5p": 35, "In 5s": 8, "the rest": 10}, "states_at_the_fermi_level_per_eV_per_atom_of_its_element": {"Zr 4d": 0.88, "In 5s": 0.049, "In 5p": 0.22}}, "structure": {"cell": {"a": 4.442, "b": 13.585, "c": 4.317}, "sites": [["Mg", "4i", 0, 0.3324, 0], ["Zr", "2a", 0, 0, 0], ["In", "2c", 0.5, 0, 0.5], ["In", "4j", 0, 0.1673, 0.5]], "relaxed_in": "r²SCAN", "starting_structure": "a calculated one from the Alexandria database"}, "ground_state": {"method": "r²SCAN", "program": "our DFT code", "energy_above_hull_meV_per_atom": 7, "magnetic_order": "none"}, "notes_on_the_results": {"notes": ["Within 1.5 eV of the Fermi level the density of states, per eV and atom and averaged over about 0.1 eV, is highest (0.78) at +1.15 eV. Within 1.5 eV of the Fermi level it is lowest (0.26) at +0.45 eV."]}, "run_times": {"this_property": ["Our DFT code, r²SCAN single point with density of states (6 atoms, 648 k-points, 3,840-point k-mesh for the density of states): 20 s on 16 vCPUs (AMD EPYC)."]}}